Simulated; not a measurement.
{"formula": "K2PaIr3O12", "space_group": "C2", "property": "electric field gradients and quadrupole couplings", "method": {"name": "r²SCAN", "program": "dft", "known_error": "These runs use the DFT code's usual PAW data, as the ground state did."}, "notes": ["The gradients are for atoms at rest. Vzz is the tensor's principal value of largest size. A coupling is the size of eQVzz/h, for the isotope's tabulated quadrupole moment Q (Stone, IAEA, INDC(NDS)-0833, 2021). A site's number counts its element's sites in the structure's order.", "Spin–orbit coupling is left out, which can move the gradients at and beside Pa and Ir. In our tests it moved some heavy elements' by next to nothing, and Bi's in Bi₂Se₃ by over half.", "The gradients are those of the magnetic state, whose order, uneven filling of the orbitals or slight distortion can give a site a gradient or an asymmetry that the structure's symmetry forbids. Where it makes a site's atoms differ, the largest is given. An NQR line leaves out the hyperfine field of that order, which would split it.", "The gradient at Ir depends on how its open d shell is filled, which spin–orbit coupling, left out here, can change. In our tests on four salts of Fe with nearly degenerate d orbitals, the splittings were mostly 1.6 to 3 times too large.", "The remaining notes are on the crystal's structure and ground state.", "Few compounds of Pa have been made, so a missing competing phase is likelier than usual.", "Without a U, r²SCAN can turn an insulating oxide or halide with moments into a metal.", "The magnetic orders were compared without spin–orbit coupling, which is strong on Ir, and can change which is lowest.", "r²SCAN can give a metal moments that are too large, or that the real one lacks, and can choose the wrong order."], "caution": "Some of these results are doubtful; see the notes after them.", "structure": {"cell": {"a": 12.445, "b": 7.201, "c": 7.534, "beta": 123.61}, "sites": [["K", "4c", 0.11, 0, 0.8399], ["Pa", "2a", 0, 0.4358, 0], ["Ir", "2b", 0, 0.4298, 0.5], ["Ir", "4c", 0.2499, 0.677, 0.5012], ["O", "4c", 0.0759, 0.4158, 0.8023], ["O", "4c", 0.1135, 0.6229, 0.5344], ["O", "4c", 0.1156, 0.2325, 0.5408], ["O", "4c", 0.1299, 0.2149, 0.1963], ["O", "4c", 0.1398, 0.6409, 0.1962], ["O", "4c", 0.1923, 0.927, 0.4634]], "relaxed_in": "r²SCAN", "starting_structure": "a calculated one from the Alexandria database"}, "values": {"sites": {"K": {"Vzz_1e21_V_per_m2": -0.66, "asymmetry": 0.51, "isotope": "39K", "quadrupole_coupling_size_MHz": 0.963, "highest_NQR_line_MHz": 0.502}, "Pa": {"Vzz_1e21_V_per_m2": null}, "Ir1": {"Vzz_1e21_V_per_m2": 12.9, "asymmetry": 0.45, "Vzz_axis": "at 75° to its shortest bond (to O)", "isotope": "191Ir", "quadrupole_coupling_size_MHz": 254, "highest_NQR_line_MHz": 131}, "Ir2": {"Vzz_1e21_V_per_m2": -7.31, "asymmetry": 0.71, "Vzz_axis": "at 22° to its shortest bond (to O)", "isotope": "191Ir", "quadrupole_coupling_size_MHz": 144, "highest_NQR_line_MHz": 77.9}, "O1": {"Vzz_1e21_V_per_m2": 7.53, "asymmetry": 0.13, "isotope": "17O", "quadrupole_coupling_size_MHz": 4.66, "highest_NQR_line_MHz": 1.39}, "O2": {"Vzz_1e21_V_per_m2": 8.34, "asymmetry": 0.62, "isotope": "17O", "quadrupole_coupling_size_MHz": 5.16, "highest_NQR_line_MHz": 1.46}, "O3": {"Vzz_1e21_V_per_m2": 10.1, "asymmetry": 0.24, "isotope": "17O", "quadrupole_coupling_size_MHz": 6.23, "highest_NQR_line_MHz": 1.85}, "O4": {"Vzz_1e21_V_per_m2": 8.02, "asymmetry": 0.1, "isotope": "17O", "quadrupole_coupling_size_MHz": 4.97, "highest_NQR_line_MHz": 1.49}, "O5": {"Vzz_1e21_V_per_m2": 7.96, "asymmetry": 0.21, "isotope": "17O", "quadrupole_coupling_size_MHz": 4.92, "highest_NQR_line_MHz": 1.46}, "O6": {"Vzz_1e21_V_per_m2": 9.16, "asymmetry": 0.18, "isotope": "17O", "quadrupole_coupling_size_MHz": 5.67, "highest_NQR_line_MHz": 1.69}}}, "ground_state": {"method": "r²SCAN", "program": "dft", "energy_above_hull_meV_per_atom": 71, "magnetic_order": "antiferromagnetic", "kind_of_order_is_decided_in_this_method": false}, "notes_on_the_results": {"notes": ["In 10²¹ V/m², Vzz comes out as +7.57 (asymmetry 0.65) at Pa. That isn't given as a value, since the f shell may be partly filled, and this calculation can't be relied on for which of its orbitals are filled.", "By Löwdin's projections in the DFT code, Ir1's d orbitals hold 6.64 electrons, and dxy + dx²−y² − (dxz + dyz)/2 − dz² is +0.16, with z along the axis of Vzz; Ir2's d orbitals hold 6.60 electrons, and dxy + dx²−y² − (dxz + dyz)/2 − dz² is −0.07, with z along the axis of Vzz. These counts move charge from anions to cations, so they compare only between sites with like neighbours, and to about 0.03 electron. A positive imbalance makes Vzz more positive, but uneven p orbitals, which aren't counted, often outweigh it.", "The gradient at Ir1 and Ir2 is less sure than the known error says.", "At K, O1, O2, O3, O4, O5 and O6, a coarser mesh of k-points may change the gradient by up to a quarter, or by 0.04 × 10²¹ V/m² where it is small.", "The remaining notes are on the crystal's structure and ground state.", "The crystal's relaxation began in space group R-3m with 18 atoms in the primitive cell, and didn't keep that symmetry.", "Against the structure on which the magnetic orders were first compared, the lowest one's relaxation shifts atoms by up to 0.47 Å.", "We don't give the band gap with spin–orbit coupling, which is in doubt."]}, "run_times": {"this_property": ["r²SCAN single point with electric field gradients (36 atoms, 200 k-points, spin-polarised): 3.1 min on 16 vCPUs (Intel Xeon).", "r²SCAN single point with electric field gradients on a coarser k-mesh as a check (36 atoms, 96 k-points, spin-polarised): 92 s on 16 vCPUs (Intel Xeon).", "r²SCAN single point (36 atoms, 216 k-points, spin-polarised): 4.9 min on 16 vCPUs (Intel Xeon).", "Together these used 2.5 vCPU-hours."]}}